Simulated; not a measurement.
{"formula": "CoAuTe2", "space_group": "R-3m", "property": "Bader charges", "method": {"name": "r²SCAN, with Bader's analysis of the density", "program": "our DFT code", "known_error": "In our tests on over 100 crystals, our DFT code's and VASP's mean charges of an element differed by 0.01 e in the median, and by about 0.3 e at most, in perchlorates, where our DFT code's match a calculation with all the electrons."}, "notes": ["A Bader charge is not an oxidation state: in a salt it's usually smaller, and in an alloy it also counts how the atoms share the space.", "Our own script averages the atoms' charges, and gives any maximum of the density on a bond between two like atoms of a non-metal or metalloid to those atoms.", "Electrons between the atoms, as in an electride, count as an atom's unless the density has a maximum there.", "The values leave out spin–orbit coupling."], "caution": "The crystal's structure or ground state is in some doubt; see the notes after the results.", "structure": {"cell": {"a": 3.817, "c": 23.306}, "sites": [["Co", "3a", 0, 0, 0], ["Au", "3b", 0, 0, 0.5], ["Te", "6c", 0, 0, 0.3886]], "relaxed_in": "r²SCAN", "starting_structure": "a calculated one from the Alexandria database"}, "values": {"mean_charges_e": {"Co": 0.2, "Au": -0.17, "Te": -0.01}, "mean_basin_volumes_Å3": {"Co": 12.1, "Au": 31.6, "Te": 27.1}}, "ground_state": {"method": "r²SCAN", "program": "our DFT code", "energy_above_hull_meV_per_atom": 69, "magnetic_order": "ferromagnetic", "kind_of_order_is_decided_in_this_method": false}, "notes_on_the_results": {"notes": ["The remaining notes are on the crystal's structure and ground state.", "DFT often gives a metal weak moments that the real one lacks, so this one's may not be real."]}, "run_times": {"this_property": ["Our DFT code, r²SCAN single point with Bader charges (4 atoms, 2,700 k-points, spin-polarised): 52 s on 16 vCPUs (AMD EPYC)."]}}